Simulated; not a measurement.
{"formula": "C14H16N2O8Zn", "space_group": "P-1", "property": "band gap under pressure", "method": {"name": "r²SCAN+rVV10, from cells of slightly less and more volume with the shape and atoms relaxed, at 0 K", "program": "dft", "known_error": "In our tests of r²SCAN on nine mostly stiff crystals without moments, the gap's dE/d ln V was on average 1.0 eV from the measured one and its dE/dP 7 meV per GPa, though a soft crystal's error per GPa can be many times that."}, "notes": ["Its molecules, chains or layers are only weakly bound to one another, so the modulus, and any slope per GPa, is rough.", "The remaining notes are on the crystal's structure and ground state.", "The gap in r²SCAN+rVV10 is typically 20 to 30% too narrow, by our tests."], "caution": "Some of these results are doubtful; see the notes after them.", "values": {"gap_slope_with_pressure_meV_per_GPa": -14.8, "gap_slope_with_log_volume_eV": 0.26, "least_direct_gap_slope_with_log_volume_eV": 0.16, "hydrostatic_bulk_modulus_GPa": 17.8}, "structure": {"cell": {"a": 5.315, "b": 7.014, "c": 9.787, "alpha": 88.05, "beta": 84.94, "gamma": 74.6}, "sites": [["N", "2i", 0.1411, 0.3222, 0.8315], ["H", "2i", 0.18, 0.8236, 0.4227], ["H", "2i", 0.2539, 0.0479, 0.4398], ["H", "2i", 0.2321, 0.5271, 0.098], ["H", "2i", 0.3473, 0.3842, 0.327], ["H", "2i", 0.3564, 0.794, 0.8485], ["H", "2i", 0.4363, 0.3058, 0.5163], ["H", "2i", 0.5134, 0.7945, 0.9825], ["H", "2i", 0.5146, 0.1797, 0.7547], ["Zn", "1a", 0, 0, 0], ["C", "2i", 0.0322, 0.4687, 0.57], ["C", "2i", 0.0403, 0.944, 0.6955], ["C", "2i", 0.09, 0.9816, 0.4351], ["C", "2i", 0.0959, 0.5539, 0.1883], ["C", "2i", 0.1528, 0.4797, 0.3169], ["C", "2i", 0.2803, 0.3504, 0.5972], ["C", "2i", 0.331, 0.2786, 0.7273], ["O", "2i", 0.1042, 1.0025, 0.1943], ["O", "2i", 0.1836, 0.2372, 0.9523], ["O", "2i", 0.2728, 0.8404, 0.6887], ["O", "2i", 0.3487, 0.782, 0.9503]], "relaxed_in": "r²SCAN+rVV10", "starting_structure": "a measured one from the Crystallography Open Database"}, "ground_state": {"method": "r²SCAN+rVV10", "program": "dft", "energy_above_hull_meV_per_atom": 235, "band_gap_eV": 2.04, "magnetic_order": "none"}, "notes_on_the_results": {"notes": ["With 2% less and more volume (steps of 0.02 in ln V), and the shape and atoms relaxed, the pressure changes by +0.39 and −0.32 GPa, which is a bulk modulus of 17.8 GPa. Each 1% of volume changes a by 0.34%, b by 0.76% and c by 0.02%, and the angles too.", "The r²SCAN+rVV10 gap changes by −4 meV when squeezed and by +6 meV when stretched, so dE/d ln V is 0.26 eV and dE/dP is −14.8 meV per GPa.", "The least direct gap changes by −3 meV when squeezed and by +4 meV when stretched, so its dE/d ln V is 0.16 eV and its dE/dP is −8.9 meV per GPa.", "A slope of under 1 eV in the volume is within the method's error, so even its sign is unsure.", "The remaining notes are on the crystal's structure and ground state.", "Its volume ends 6% smaller than in the measured structure from which it began. The calculation leaves out thermal and zero-point expansion."]}, "run_times": {"this_property": ["r²SCAN+rVV10 relaxation in a fixed cell, 11 runs (41 atoms, 126 k-points): from 19 s (1 step) to 61 s (8 steps) on 16 vCPUs (AMD EPYC), summing to 7.7 min.", "r²SCAN+rVV10 single point with band energies, 3 runs (41 atoms, 30 k-points, bands at 62 k-points): 10 to 15 s each on 16 vCPUs, summing to 37 s.", "Together these used 2.2 vCPU-hours."]}}